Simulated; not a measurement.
{"formula": "NiPt3", "space_group": "P4/mmm", "property": "pair of antisites", "of": {"defect": "Ni and Pt on each other's sites", "charge": 0}, "method": {"name": "r²SCAN supercell, relaxed in a fixed cell", "program": "dft", "known_error": "It wasn't checked against measurement; in seven tests a larger cell changed it by up to 0.34 eV, and may change it by more where the two atoms aren't neighbours or leave their sites."}, "notes": ["Those differ slightly, which adds to the error of any difference between the runs, and can by itself fail a check.", "Two nearby atoms of unlike elements, from among Ni and Pt, were exchanged in a ferromagnetic supercell of 48 atoms that repeats every 9.3 Å, and all atoms were relaxed in the fixed cell.", "An element's sites are numbered in the order in which the structure lists them.", "The values leave out spin–orbit coupling.", "The remaining notes are on the crystal's structure and ground state.", "r²SCAN can give a metal moments that are too large, or that the real one lacks, and can choose the wrong order."], "structure": {"cell": {"a": 2.744, "c": 7.564}, "sites": [["Ni", "1a", 0, 0, 0], ["Pt", "1b", 0, 0, 0.5], ["Pt", "2h", 0.5, 0.5, 0.2284]], "relaxed_in": "r²SCAN", "starting_structure": "a calculated one from the Alexandria database"}, "values": {"energy_to_exchange_two_nearby_atoms_eV": 0.38}, "ground_state": {"method": "r²SCAN", "program": "dft", "energy_above_hull_meV_per_atom": 3, "magnetic_order": "ferromagnetic"}, "notes_on_the_results": {"notes": ["The cheapest pair is Ni–Pt1 (3.78 Å), whose exchange takes 0.38 eV.", "The mean distance to the atoms that were nearest to each site goes from 2.65 to 2.69 Å with Pt on Ni's site (4 Ni and 8 Pt) and from 2.80 to 2.76 Å with Ni on Pt1's site (12 Pt).", "The exchanged atoms' moments: Ni +1.1 μB, against +1.1 on its own site. Each is counted in a sphere whose size follows the atom's shortest bond, so part of a change can come from that. It changes the crystal's net moment by −0.70 μB.", "A learned potential (PET-OMat) gave DFT its first guesses, and found no other low minimum by pushing the atoms around this pair, leaving aside any in which it goes back. Also relaxed: Ni–Pt2 (2.60 Å), 0.07 eV higher."]}, "run_times": {"this_property": ["The learned potential PET-OMat, relaxations of a supercell with an antisite pair (48 atoms, 2 defect positions): 28 s on 16 vCPUs (AMD EPYC).", "r²SCAN relaxation in a fixed cell, 3 runs (48 atoms, 24 k-points, spin-polarised, 4 steps): 2.0 to 4.3 min each on 16 vCPUs (AMD EPYC), summing to 9.0 min.", "r²SCAN single point, 6 runs (48 atoms, spin-polarised): from 1.7 min (24 k-points) to 10 min (6×6×6 k-mesh) on 16 vCPUs (AMD EPYC), summing to 22 min.", "r²SCAN single point, 2 runs (4 atoms, spin-polarised): 12 s (288 k-points) and 53 s (2,592 k-points) on 4 vCPUs (AMD EPYC).", "r²SCAN single point (48 atoms, 6×6×6 k-mesh, spin-polarised): 9.6 min on 32 vCPUs (AMD EPYC).", "r²SCAN single point, with its SCF unconverged (48 atoms, 24 k-points, spin-polarised): 16 min on 16 vCPUs (AMD EPYC).", "r²SCAN single point (48 atoms, 24 k-points, spin-polarised): 15 min on 32 vCPUs (AMD EPYC).", "Together these used 26 vCPU-hours.", "Its runs, timed or not, include those on the perfect crystal."]}}